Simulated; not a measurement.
{"formula": "Ca2TbUO6", "space_group": "R3", "property": "magnetic ground state among collinear orders", "method": {"name": "r²SCAN+U (U = 1 eV on uranium)", "program": "our DFT code", "known_error": "On oxides and halides of Ce and uranium we have tested it on only two measured magnets, which are too few to give its error."}, "notes": ["The moments are spins alone, and a site's is that within a sphere whose radius is about 0.4 of its atom's shortest bond.", "Tb is calculated as trivalent, with its 4f electrons held in the core, so their moment and levels are left out. Its PAW file is pslibrary's, regenerated with an added f projector that was set by agreement with VASP.", "Tb's filled 4f level can really lie above the anions' bands, and narrow the gap greatly.", "The moments on uranium are the spins alone, without the orbital moment, which opposes the spin and is usually as large or larger. The real moments on uranium, and their order, may be quite different, or they may vanish.", "The ground state's band edges weren't searched for again with spin–orbit coupling, so its gap with that may be too wide. VASP's runs for spin–orbit coupling didn't start from the ground state's filling of the orbitals, and with a U they may have ended in others.", "In our tests on UO₂, CeO₂ and CeF₃, the gap in r²SCAN+U was about 1 to 3 eV too narrow (against the measured gaps in Chen and Kaltsoyannis, J. Phys. Chem. C 126, 11426, 2022; Lukens et al., Chemical Science, 2023; and Itoh et al., Journal of Luminescence, 2009).", "With spin–orbit coupling a gap in r²SCAN+U is usually too narrow, so it needn't be nearer the real one than the gap without.", "The ground state's values with spin–orbit coupling are our DFT code's without it, plus the changes that VASP finds in r²SCAN+U, since our DFT code can't add it with our PAW files that hold 4f electrons in the core."], "caution": "Some of these results are doubtful; see the notes after them.", "structure": {"cell": {"a": 5.837, "c": 15.015}, "sites": [["Ca", "3a", 0, 0, 0], ["Ca", "3a", 0, 0, 0.496], ["Tb", "3a", 0, 0, 0.2183], ["U", "3a", 0, 0, 0.7133], ["O", "9b", 0.0547, 0.3482, 0.7823], ["O", "9b", 0.0624, 0.6928, 0.2866]], "relaxed_in": "r²SCAN+U (U = 1 eV on uranium)", "starting_structure": "a calculated one from the Alexandria database"}, "values": {"magnetic_order_without_4f_moments": "ferromagnetic", "kind_of_order_is_decided_in_this_method": false, "net_moment_without_4f_moments_μB_per_formula_unit": 1.0, "magnetisation_without_4f_moments_T": 0.079, "site_moments_without_4f_moments_μB": {"U": 0.9}, "with_spin_orbit": {"sizes_of_spin_moments_without_4f_moments_μB": {"U": 0.89}, "net_spin_moment_without_4f_moments_μB_per_formula_unit": 0.95}, "without_it_on_the_same_k_points": {"sizes_of_spin_moments_without_4f_moments_μB": {"U": 0.93}, "net_spin_moment_without_4f_moments_μB_per_formula_unit": 1.0}, "list_of_orders": [{"order": "parallel spins", "energy_meV_per_magnetic_atom": 0}, {"order": "spins opposed in none of the U–U pairs at 5.84 Å and all at 6.03 Å", "energy_meV_per_magnetic_atom": 0.0}, {"order": "spins opposed in 2/3 of the U–U pairs at 5.84 Å and 1/3 at 6.03 Å", "energy_meV_per_magnetic_atom": 0.1}, {"order": "spins opposed in 2/3 of the U–U pairs at 5.84 Å and 2/3 at 6.03 Å", "energy_meV_per_magnetic_atom": 0.3}]}, "ground_state": {"method": "r²SCAN+U", "program": "our DFT code", "energy_above_hull_meV_per_atom": 3}, "notes_on_the_results": {"notes": ["The values with spin–orbit coupling rest on a further run, with no atom moved and the spins started along c. All the others leave it out. That run, and the one without it on the same k-points, are VASP's in r²SCAN+U, since our DFT code can't add it with our PAW files that hold 4f electrons in the core. VASP's hold them there too. A small change in an actinide's spin doesn't show that the coupling matters little.", "By their coarse meshes of k-points, the list's energies can be several meV off.", "The magnetic order is undecided, since the lowest states are too close to rank with confidence. One of them has opposed spins and no net moment, and the values are for another.", "This is the lowest state found from five collinear starts. The list's distances and energies, per U, are from rougher runs with fewer k-points, on the structure relaxed from parallel spins. With the full k-points, and relaxed only where that promised a gain, the best other state lies within 0.1 meV per U of it. The gap depends on the order: in r²SCAN+U and on the same k-points, another state, with opposed spins and no net moment, has a gap that is 0.09 eV wider. The list leaves out the state without moments, which lies at +864.", "The electrons with a U may settle in several states, and this is the lowest that a search found in this cell."]}}